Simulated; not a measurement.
{"fragment": "CH2C(CH2)NCCH2", "formula": "C5H6N", "face": "θ-CuAl₂(001)", "about": "Part of a network of reactions for the thermal atomic layer deposition of CuAl2 on itself. The slab was cut from the crystal at rev-vdW-DF2's lattice (a = 6.044, c = 4.870 Å), and is 7.1 Å thick, with its lowest 55% of atoms held and Al outermost. In rev-vdW-DF2 it had the lowest surface energy of 29 endings of 9 low-index faces that aren't polar, each in its smallest cell, at chemical potentials midway between those of the film's equilibria with its two neighbouring solids. In rev-vdW-DF2's tests of this slab with Cl, CO and an adatom, a finer k-mesh than the energies' moved an energy of adsorption by up to 0.07 eV (5.8%), a wider cell (where the site was the same) by 0.02 eV (1.8%), and more held layers by 0.10 eV (8.0%), where the percentages are of those energies' mean size. The film is taken to be this form of the crystal, though it may grow in another, or be amorphous.", "method": "Plane-wave PAW DFT. rev-vdW-DF2 made the structures and vibrations, from starts that learned potentials proposed, and r²SCAN+rVV10, optB88-vdW and RPBE are single points on those structures. optB88-vdW is close kin to rev-vdW-DF2, so their agreement shows little, and RPBE has no dispersion, so it binds large fragments too weakly. A star marks what is adsorbed. Each fragment is alone in its cell on a clean face, where a film that grows is crowded and rough. Energies are electronic, with no zero-point energy unless they say so. The slab is Al64Cu24, with its lowest 48 atoms held, in a cell of 1.46 nm² by 25 Å, with a dipole correction. Its k-mesh is 3×3 for structures and 3×3 for energies, which are extrapolated from a Gaussian smearing of 0.2 eV. Each energy had a search for lower electronic states. rev-vdW-DF2's also tested for a magnet, and the other methods have spin only where it found one. Free molecules and solids were relaxed in rev-vdW-DF2 too, in cells and meshes of their own, and each method has one cutoff for them and the slab. Atoms count as bonded within 1.22 times the sum of their covalent radii plus 0.1 Å, and hollows of different stacking aren't told apart. Wavenumbers are with the slab held still, so by the reduced mass the stretch of a bond to one of its atoms is too low, by up to about half where that atom is much the lighter.", "search": "The learned potential PET-MAD relaxed 112 starts, which were made by docking it at random sites. It then tried 96 changes to the lowest. Another learned potential relaxed 144 more starts. DFT relaxed 4 of the proposed structures.", "known_errors": ["Against 9 binding energies of H, O and small molecules on Ru, Rh and Ir, derived from measurements, the mean absolute error was 0.33 eV (29% of the mean size) in rev-vdW-DF2, 0.49 (43%) in r²SCAN+rVV10, 0.33 (29%) in optB88-vdW and 0.29 (25%) in RPBE. In rev-vdW-DF2, all of them were too strong. RPBE's error is mostly that of NH₃ and two alkanes, which it binds too weakly or not at all. In rev-vdW-DF2, 7 differences between them of over 0.2 eV (0.61 on average) were 25% off, and 100% had the right sign. So rev-vdW-DF2 missed our pass mark (0.2 eV and 25%, with differences under 50% off and 85% right in sign). Trends between faces are barely tested. No measured case had a halogen, a precursor or a large ligand, or was on Mo or a compound.", "A random 75 early fragments were searched again, about three times as hard and from another seed. In rev-vdW-DF2 that found a state over 0.1 eV lower (3% of a mean formation energy) in 6 of them, by at most 0.8 eV. The larger ones among them had had about 50 to 65 starts on PET-MAD, where later ones have 112."], "first_starts_that_became_something_else_on_PET-MAD": {"cyclo[C(CH2)CH2C(CH2)N]*": 2, "cyclo[C(NCCH2)CH2CH2]*": 1}, "formation_energy_eV": {"reaction": "5 CH4(g) + NH3(g) → CH2C(CH2)NCCH2* + 8.5 H2(g)", "rev-vdW-DF2": 4.63, "r²SCAN+rVV10": 5.25, "optB88-vdW": 4.35, "RPBE": 6.34, "range": "1.99 eV, 39% of their mean size (0.90 eV without RPBE)", "signs": "agree"}, "in_rev-vdW-DF2": {"bonded": "C to 1 Al (×3); N to 1 Al", "bonds_to_the_slab_Å": {"C4–Al(s)": [2.0], "N5–Al(s)": [1.92], "C7–Al(s)": [2.07], "C10–Al(s)": [2.07]}, "own_bonds_Å": {"C1–C4": 1.34, "C4–N5": 1.45, "N5–C6": 1.35, "C6–C7": 1.46, "C6–C10": 1.45}, "bader_charge_e": -2.32, "bader_charges_e": {"C1": -0.07, "C4": -0.34, "N5": -1.41, "C6": 0.46, "C7": -0.56, "C10": -0.55}, "work_function_eV": {"clean": 4.06, "with_it": 3.9}, "largest_move_of_a_slab_atom_Å": 0.9, "poses_and_their_eV_above_it_on_the_structures_mesh": [["C to 1 Al (×3); N to 1 Al", 0.0], ["C to 1 Al (×4); N to 1 Al", 0.34], ["C to 1 Al (×2); C to 2 Al; N to 1 Al", 0.45]], "structure_Å": "C1 0.00 0.00 3.14; H2 -0.89 0.61 3.29; H3 0.67 -0.13 4.00; C4 0.25 -0.56 1.95; N5 1.46 -1.35 1.81; C6 1.44 -2.65 2.19; C7 0.17 -3.34 2.39; H8 -0.63 -2.72 2.81; H9 0.26 -4.30 2.91; C10 2.67 -3.42 2.17; H11 2.61 -4.32 2.80; H12 3.56 -2.83 2.42; Al(s) -0.81 -0.23 0.28; Al(s) 2.48 -0.79 0.29; Al(s) -0.36 -3.67 0.42; Al(s) 3.08 -4.13 0.27"}, "notes_on_the_results": {"doubts": ["It moves an atom of the slab by 0.9 Å, so it doesn't simply lie on the face as that was cut."]}, "run_times": ["a search for a fragment's poses with the learned potential PET-MAD (100 atoms): 703 s on 16 vCPUs (AMD EPYC).", "relaxations with a learned potential, and not DFT (100 atoms): 11 s on one shared H100.", "rev-vdW-DF2 relaxation of a slab, 5 runs (88 to 100 atoms): 45 to 351 s each on 16 vCPUs (AMD EPYC, Intel Xeon).", "rev-vdW-DF2 single point on a slab, with a search for lower electronic states, 3 runs (88 to 100 atoms): 29 to 249 s each on 16 vCPUs (AMD EPYC).", "r²SCAN+rVV10 single point on a slab, with a search for lower electronic states, 2 runs (88 to 100 atoms): 112 to 365 s each on 16 vCPUs (AMD EPYC).", "optB88-vdW single point on a slab, with a search for lower electronic states, 2 runs (88 to 100 atoms): 32 to 78 s each on 16 vCPUs (AMD EPYC).", "RPBE single point on a slab, with a search for lower electronic states, 2 runs (88 to 100 atoms): 34 to 43 s each on 16 vCPUs (AMD EPYC, Intel Xeon).", "rev-vdW-DF2 force constants of an adsorbate by finite differences in the DFT code, 2 runs (100 atoms): 2,046 to 3,474 s each on 16 vCPUs (Intel Xeon)."]}